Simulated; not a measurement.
{"formula": "BaSr3Pd", "space_group": "Pm-3m", "property": "electric field gradients and quadrupole couplings", "method": {"name": "r²SCAN", "program": "dft", "known_error": "In our tests on 74 crystals, none a known magnet or with a U, 83 quadrupole couplings lay typically 10% from the measured ones, but small ones can be far off, and in four salts with nearly degenerate d orbitals Fe's Mössbauer splittings were mostly 1.6 to 3 times too large."}, "notes": ["The gradients are for atoms at rest. Vzz is the tensor's principal value of largest size. A coupling is the size of eQVzz/h, for the isotope's tabulated quadrupole moment Q (Stone, IAEA, INDC(NDS)-0833, 2021).", "The gradients are those of the magnetic state, whose order, uneven filling of the orbitals or slight distortion can give a site a gradient or an asymmetry that the structure's symmetry forbids. Where it makes a site's atoms differ, the largest is given. An NQR line leaves out the hyperfine field of that order, which would split it."], "caution": "The crystal's structure or ground state is in some doubt; see the notes after the results.", "values": {"sites": {"Ba": {"Vzz_1e21_V_per_m2": 0.0}, "Sr": {"Vzz_1e21_V_per_m2": -7.61, "asymmetry": 0.0, "Vzz_axis": "along ⟨100⟩ (towards a neighbouring Pd)", "isotope": "87Sr", "quadrupole_coupling_size_MHz": 56.1, "highest_NQR_line_MHz": 9.35}, "Pd": {"Vzz_1e21_V_per_m2": 0.0}}}, "structure": {"cell": {"a": 6.154}, "sites": [["Ba", "1a", 0, 0, 0], ["Sr", "3c", 0, 0.5, 0.5], ["Pd", "1b", 0.5, 0.5, 0.5]], "relaxed_in": "r²SCAN", "starting_structure": "a calculated one from the Open Quantum Materials Database"}, "ground_state": {"method": "r²SCAN", "program": "dft", "energy_above_hull_meV_per_atom": 23, "magnetic_order": "ferromagnetic"}, "notes_on_the_results": {"notes": ["Among the atoms of Sr, Vzz lies along 3 different directions.", "The remaining notes are on the crystal's structure and ground state.", "Another structure of this formula, one from OQMD in space group I4mm, lies 20 meV per atom below the crystal.", "DFT often gives a metal weak moments that the real one lacks, so this one's may not be real."]}, "run_times": {"this_property": ["r²SCAN single point with electric field gradients (5 atoms, 13×13×13 k-mesh, spin-polarised): 23 s on 16 vCPUs (Intel Xeon).", "r²SCAN single point with electric field gradients (5 atoms, 864 k-points, spin-polarised): 70 s on 4 vCPUs (Intel Xeon).", "Together these used 11 vCPU-minutes."]}}